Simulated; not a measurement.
{"formula": "Ni2Ge", "space_group": "P4/nmm", "property": "orbital make-up of the electronic states", "method": {"name": "r²SCAN, with Löwdin's projections of the states", "program": "our DFT code", "known_error": "In our tests on 61 crystals, our DFT code and VASP agreed within 0.05 eV on a centre and 1 point on a share nine times in ten, but another choice of orbitals often changes a share by 10 to 60% of itself, and typically moves a centre by 0.1 eV, or by 0.3 for an early metal's d and 0.7 for a metal's p."}, "notes": ["Our DFT code projects the states on free atoms' orbitals, made orthogonal by Löwdin's method, and our own script averages over energy, so counts and shares are approximate.", "A shell's centre is the mean energy of the middle 80% of its filled states, over all its element's atoms, and its marks are the means around their 10% and 90% points. Its count includes its share of the bonds, so a formally empty shell has one too.", "Energies are from the Fermi level, and states are counted down to −12 eV, or −17 for Ge 4s and Ge 4p. A shell may have gaps between its marks, so its centre is a mean and needn't be a level. Weight in a distant band can pull a mark far out, and the centre too.", "Densities of states are of both spins, and are converged to about 5%, except beside narrow peaks and in dips. Those at the Fermi level are averaged over about 0.1 eV, so beside a steep edge they take in its tail.", "The rest of the states lies in shells that aren't named, such as most elements' outer s, or in no orbital, as between the atoms. Most metals' empty p shells aren't projected on, so their neighbours' counts and shares take in part of that weight."], "caution": "The crystal's structure or ground state is in some doubt; see the notes after the results.", "values": {"filled_shells": {"Ni 3d": {"electrons_per_atom": 8.9, "centre_eV": -2.28, "lower_mark_eV": -4.2, "upper_mark_eV": -1.1}, "Ge 4s": {"electrons_per_atom": 1.5, "centre_eV": -9.91, "lower_mark_eV": -11.7, "upper_mark_eV": -4.5}, "Ge 4p": {"electrons_per_atom": 3.1, "centre_eV": -4.6, "lower_mark_eV": -7.0, "upper_mark_eV": -2.0}}, "states_at_the_fermi_level_per_eV_per_atom": 0.26, "mean_states_per_eV_per_atom_in_ranges_from_the_fermi_level": {"−1.5 to 0 eV": 1.13, "−0.3 to 0 eV": 0.14, "0 to 0.3 eV": 0.36, "0 to 1.5 eV": 0.47}, "shares_at_the_fermi_level_percent": {"Ni 3d": 66, "Ge 4p": 21, "Ge 4s": 6, "the rest": 7}, "states_at_the_fermi_level_per_eV_per_atom_of_its_element": {"Ni 3d": 0.26, "Ge 4s": 0.049, "Ge 4p": 0.16}}, "structure": {"origin_choice": 2, "cell": {"a": 3.492, "c": 5.953}, "sites": [["Ni", "2a", 0.75, 0.25, 0], ["Ni", "2c", 0.25, 0.25, 0.3479], ["Ge", "2c", 0.25, 0.25, 0.7336]], "relaxed_in": "r²SCAN", "starting_structure": "a calculated one from the Alexandria database"}, "ground_state": {"method": "r²SCAN", "program": "our DFT code", "energy_above_hull_meV_per_atom": 25, "magnetic_order": "none"}, "notes_on_the_results": {"notes": ["Within 1.5 eV of the Fermi level the density of states, per eV and atom and averaged over about 0.1 eV, is highest (3.06) at −1.25 eV. It stays above half of that from −2.12 to −1.02 eV, which reaches beyond those 1.5 eV. Within 1.5 eV of the Fermi level it is lowest (0.12) at −0.20 eV.", "The remaining notes are on the crystal's structure and ground state.", "Another structure of this formula, one from the Materials Project in space group Pnma, lies 22 meV per atom below the crystal."]}, "run_times": {"this_property": ["Our DFT code, r²SCAN single point with density of states (6 atoms, 600 k-points, 3,971-point k-mesh for the density of states): 33 s on 4 vCPUs (AMD EPYC)."]}}